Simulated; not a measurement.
{"material": "amorphous Al₀.₈Hf₀.₂O₁.₆ on monolayer WS₂", "family": "amorphous insulators on monolayer channels", "design": {"channel": "WS2", "host": "Al", "guest": "Hf", "share": 0.2, "nitrogen": 0}, "what": "one periodic stack of amorphous Al₀.₈Hf₀.₂O₁.₆ and monolayer WS₂, with two interfaces", "formula": "Al40Hf10W12H8O84S24", "method": "A stack is periodic, with one perfect trigonal prismatic sheet of 12 formula units between the two faces of a film of the insulator. The film was melted and quenched alone by the learned potential PET-MAD, with every mass set to 25 u, and four hydrogens on each face, which extra anions balance (two H₂O in an oxide). Restraints kept it within 21 Å, the anions apart, and each hydrogen on an anion near its face. That potential, with D3's dispersion, laid the sheet on the film and set the stack's height. Then r²SCAN+rVV10 relaxed its atoms for up to about eight steps at Γ, and r²SCAN at one other k-point lined up the sheet and the film's middle by the potentials at their atoms. The insulator's edges are medians over 6 cells of the glass alone, which PET-MAD quenched and r²SCAN relaxed. They are from PBE0 with 1/ε∞ of exact exchange, in one snapshot of PET-MAD's zero-point and 300 K vibrations. The sheet is cut from the 2H crystal, as r²SCAN+rVV10 relaxes that. Its edges are the free sheet's in HSE06, each moved as spin–orbit coupling moves r²SCAN's. The code is our DFT code, but for the crystal, the spin–orbit shifts and the glass's ε∞, which are VASP's.", "check_against_measurements": {"summary": "This method failed its check, against 20 barriers for holes by photoemission on MoS₂ and WS₂ of one or more layers. A change of insulator was 1.31 eV off (root mean square), where 0.5 was allowed and predicting no change gives 1.28. The values were 1.0 eV off, and the worst, one each of TiO₂ and ZnO, 2.5 eV. Three changes of channel on silica were 0.95 eV off, against 0.57. Six conduction edges by internal photoemission were from 0.4 eV too low to 1.4 eV too high. These figures are from before hydrogen was tethered to the anions in the melt. The channel's gap, which the barrier for electrons subtracts, is unchecked, as are the density, the permittivity and the bonds.", "properties": {}}, "caveats": ["The barriers rest on the dipoles of the film's faces, which the potential and the assumed amount of hydrogen set, and the standard errors leave that out. The potential feels no long-range field, and nothing keeps a film unpolarised. So a stack's barriers are for the film's middle, between faces whose own can differ by 2 eV. An insulator that is grown on a sheet may meet it quite differently, and its screening of the sheet's gap isn't included.", "A stack has a gap if r²SCAN gives it over 0.3 eV at its one k-point. The others are averaged in, and the mean is unsound if they are the majority.", "By our own rule, a cell is partly crystallised if its cations' strongest Bragg peak is over half a perfect crystal's. Glassy ones have 0.15 to 0.4 of it, and some lie between.", "The hybrid's gaps of these glasses can miss those of real films by about 2 eV either way. Silica's is 9.9 eV against a measured 8.9 (Afanas'ev and Stesmans, 2000).", "The quick quench leaves defects in some films, such as molecules of water, or silicon with under four anions."], "against_photoemission": "This very pair wasn't compared. In the check's Al₂O₃ on monolayer WS₂, the barrier for holes is 0.32 eV above one group's measured value. This design may miss by another amount.", "this_stack": {"electron_barrier_ev": 1.325, "hole_barrier_ev": 3.662, "r2scan_gap_at_one_k_point_ev": 2.417}, "mean_of_all_stacks": {"electron_barrier_ev": 1.955, "hole_barrier_ev": 3.032, "percent_with_a_gap": 100.0}, "partly_crystallised": false, "strongest_bragg_peak_of_the_cations": 0.229, "closest_pair_across_without_hydrogen": {"atoms": "S–O", "angstrom": 2.76}, "hydrogens_on_no_anion": 0, "oxygens_with_two_or_more_hydrogens": 1, "quench_ps": 15.0, "structure_from_learned_potential": {"lattice_angstrom": [[10.97, 0.0, 0.0], [-5.485, 9.5, 0.0], [0.0, 0.0, 25.569]], "sites_fractional": [["W", 0.1874, 0.6959, 0.056], ["S", 0.8552, 0.3632, 0.9954], ["S", 0.8532, 0.3631, 0.1174], ["W", 0.3549, 0.0289, 0.056], ["S", 0.0208, 0.6954, 0.9947], ["S", 0.0208, 0.6967, 0.1165], ["W", 0.1869, 0.1972, 0.0554], ["S", 0.8524, 0.8613, 0.9943], ["S", 0.8535, 0.8628, 0.1163], ["W", 0.353, 0.5283, 0.0564], ["S", 0.0201, 0.1965, 0.9944], ["S", 0.0201, 0.1943, 0.117], ["W", 0.5197, 0.8626, 0.0561], ["S", 0.1865, 0.5275, 0.996], ["S", 0.1872, 0.5299, 0.1177], ["W", 0.5203, 0.3625, 0.0556], ["S", 0.1883, 0.0297, 0.9954], ["S", 0.1867, 0.0302, 0.1153], ["W", 0.6869, 0.6956, 0.0558], ["S", 0.3539, 0.3634, 0.9946], ["S", 0.3537, 0.362, 0.1169], ["W", 0.8535, 0.0289, 0.0553], ["S", 0.519, 0.6952, 0.9952], ["S", 0.5206, 0.696, 0.117], ["W", 0.688, 0.1961, 0.0559], ["S", 0.3538, 0.8624, 0.9952], ["S", 0.3532, 0.8628, 0.1174], ["W", 0.854, 0.5293, 0.056], ["S", 0.5213, 0.1957, 0.9948], ["S", 0.521, 0.1965, 0.1168], ["W", 0.019, 0.8617, 0.0555], ["S", 0.6872, 0.5286, 0.9944], ["S", 0.6869, 0.5294, 0.1166], ["W", 0.0202, 0.3618, 0.0567], ["S", 0.6859, 0.0289, 0.9946], ["S", 0.6871, 0.0291, 0.1168], ["O", 0.1862, 0.2592, 0.4548], ["Al", 0.845, 0.5648, 0.6938], ["Al", 0.5816, 0.3139, 0.4076], ["O", 0.8417, 0.2123, 0.7507], ["Al", 0.0754, 0.3159, 0.4826], ["Al", 0.6145, 0.866, 0.516], ["Al", 0.4592, 0.2832, 0.2989], ["Al", 0.3764, 0.3779, 0.5895], ["Al", 0.5798, 0.0203, 0.3964], ["Al", 0.4499, 0.8951, 0.7051], ["O", 0.6268, 0.7646, 0.5735], ["O", 0.2465, 0.9461, 0.4362], ["O", 0.1558, 0.9394, 0.2213], ["O", 0.3212, 0.6244, 0.3243], ["O", 0.7964, 0.5672, 0.8429], ["O", 0.8794, 0.6212, 0.3214], ["O", 0.7303, 0.2593, 0.8833], ["O", 0.5521, 0.9629, 0.5507], ["Al", 0.046, 0.1044, 0.5603], ["O", 0.7644, 0.4329, 0.4205], ["O", 0.4033, 0.0066, 0.6099], ["O", 0.9943, 0.4776, 0.5935], ["O", 0.435, 0.4987, 0.7419], ["O", 0.3829, 0.1023, 0.3036], ["Al", 0.1205, 0.8262, 0.6684], ["O", 0.8743, 0.3528, 0.3382], ["O", 0.0231, 0.6487, 0.7051], ["O", 0.1703, 0.4926, 0.4892], ["O", 0.2671, 0.15, 0.3863], ["O", 0.9931, 0.6457, 0.4971], ["O", 0.8745, 0.7195, 0.2142], ["O", 0.586, 0.811, 0.3171], ["O", 0.7444, 0.5915, 0.7397], ["Hf", 0.686, 0.3622, 0.6066], ["Al", 0.2113, 0.5372, 0.38], ["Al", 0.8044, 0.6925, 0.2749], ["Al", 0.2649, 0.9401, 0.2703], ["O", 0.7517, 0.3767, 0.6845], ["O", 0.9641, 0.8488, 0.7995], ["O", 0.8044, 0.5789, 0.626], ["O", 0.4243, 0.9132, 0.3623], ["O", 0.9351, 0.0011, 0.6129], ["Hf", 0.796, 0.7798, 0.6142], ["O", 0.1496, 0.6024, 0.7954], ["Al", 0.4206, 0.8102, 0.309], ["Hf", 0.9009, 0.834, 0.478], ["O", 0.3689, 0.3685, 0.3242], ["O", 0.049, 0.9742, 0.8879], ["O", 0.3763, 0.4891, 0.6386], ["Hf", 0.7561, 0.144, 0.8296], ["Hf", 0.3351, 0.3982, 0.8126], ["O", 0.7594, 0.0665, 0.3708], ["O", 0.7251, 0.6308, 0.4771], ["Al", 0.6081, 0.6331, 0.7302], ["O", 0.225, 0.2067, 0.5837], ["Al", 0.534, 0.7777, 0.8091], ["O", 0.5079, 0.3491, 0.2355], ["O", 0.7355, 0.2039, 0.6029], ["Al", 0.2928, 0.4746, 0.7], ["O", 0.6232, 0.9646, 0.4538], ["Al", 0.142, 0.7552, 0.4504], ["O", 0.6253, 0.6739, 0.3888], ["O", 0.5183, 0.1372, 0.409], ["Hf", 0.2686, 0.1295, 0.4664], ["Al", 0.8144, 0.5314, 0.4776], ["O", 0.0026, 0.0789, 0.7283], ["O", 0.0032, 0.2714, 0.6551], ["O", 0.7703, 0.4481, 0.539], ["Al", 0.4846, 0.6892, 0.6204], ["O", 0.6198, 0.9484, 0.8348], ["O", 0.3189, 0.6482, 0.5827], ["Hf", 0.4837, 0.5864, 0.3328], ["O", 0.8048, 0.9483, 0.5075], ["O", 0.1086, 0.3436, 0.3674], ["Al", 0.5745, 0.0242, 0.6188], ["O", 0.5087, 0.851, 0.6472], ["Al", 0.3208, 0.0128, 0.3701], ["O", 0.6476, 0.2495, 0.787], ["Al", 0.0003, 0.2416, 0.7212], ["O", 0.9028, 0.7637, 0.5556], ["Al", 0.9891, 0.7935, 0.3511], ["O", 0.8568, 0.9262, 0.4145], ["Al", 0.2529, 0.3079, 0.3842], ["O", 0.2745, 0.7918, 0.5053], ["O", 0.1536, 0.642, 0.4058], ["O", 0.4396, 0.468, 0.5329], ["O", 0.19, 0.0175, 0.6527], ["O", 0.1635, 0.8845, 0.3309], ["O", 0.2153, 0.679, 0.9022], ["O", 0.6124, 0.3662, 0.3405], ["O", 0.9184, 0.2247, 0.4439], ["O", 0.0017, 0.236, 0.5456], ["O", 0.1702, 0.359, 0.7449], ["O", 0.2238, 0.5862, 0.6828], ["O", 0.4019, 0.6192, 0.8382], ["O", 0.3527, 0.0882, 0.5306], ["O", 0.354, 0.8528, 0.2568], ["Al", 0.954, 0.6265, 0.5685], ["O", 0.2687, 0.8464, 0.7077], ["Hf", 0.0332, 0.0498, 0.8086], ["O", 0.486, 0.3855, 0.8486], ["Al", 0.3235, 0.1128, 0.6021], ["O", 0.2291, 0.1896, 0.8097], ["Al", 0.3838, 0.946, 0.5414], ["Al", 0.7009, 0.229, 0.7247], ["Al", 0.9175, 0.2498, 0.3731], ["O", 0.1154, 0.7369, 0.6082], ["O", 0.1797, 0.4026, 0.8605], ["O", 0.0755, 0.0172, 0.5062], ["Al", 0.8076, 0.6943, 0.7999], ["O", 0.4532, 0.7858, 0.7518], ["Al", 0.8068, 0.0384, 0.4464], ["Al", 0.2287, 0.5875, 0.8503], ["Al", 0.3034, 0.6465, 0.5133], ["Al", 0.7383, 0.857, 0.359], ["O", 0.4715, 0.3448, 0.4469], ["O", 0.8647, 0.8389, 0.3193], ["Al", 0.1654, 0.6051, 0.6194], ["Al", 0.9312, 0.2915, 0.5987], ["O", 0.4791, 0.2954, 0.6111], ["O", 0.9467, 0.823, 0.6743], ["O", 0.3545, 0.501, 0.4037], ["Hf", 0.6573, 0.3715, 0.8473], ["Al", 0.8021, 0.4539, 0.3492], ["O", 0.5779, 0.0769, 0.6914], ["Al", 0.1791, 0.6697, 0.7352], ["O", 0.6268, 0.694, 0.6664], ["O", 0.6184, 0.592, 0.2723], ["O", 0.9338, 0.1407, 0.8398], ["O", 0.4739, 0.7053, 0.4873], ["Hf", 0.5127, 0.5487, 0.4636], ["O", 0.986, 0.7738, 0.4191], ["O", 0.6651, 0.7327, 0.7895], ["Al", 0.0299, 0.0094, 0.6712], ["H", 0.5293, 0.3059, 0.207], ["H", 0.9749, 0.7854, 0.2112], ["H", 0.128, 0.0094, 0.2215], ["H", 0.5815, 0.5035, 0.2494], ["H", 0.1068, 0.0172, 0.9189], ["H", 0.1321, 0.6866, 0.9032], ["H", 0.0852, 0.3208, 0.8589], ["H", 0.0328, 0.8795, 0.8849]]}, "structure_after_r2scan": {"lattice_angstrom": [[10.97, 0.0, 0.0], [-5.485, 9.5, 0.0], [0.0, 0.0, 25.569]], "sites_fractional": [["W", 0.2394, 0.7618, 0.0524], ["S", 0.9073, 0.4292, 0.9906], ["S", 0.9054, 0.4288, 0.1136], ["W", 0.4064, 0.0945, 0.052], ["S", 0.0726, 0.7627, 0.9912], ["S", 0.0718, 0.7604, 0.1136], ["W", 0.2393, 0.2633, 0.0525], ["S", 0.9044, 0.9279, 0.9919], ["S", 0.9058, 0.9283, 0.1146], ["W", 0.4066, 0.5952, 0.0536], ["S", 0.0716, 0.2616, 0.9912], ["S", 0.0728, 0.2623, 0.1142], ["W", 0.5723, 0.9286, 0.0528], ["S", 0.2419, 0.5949, 0.9924], ["S", 0.239, 0.5956, 0.1145], ["W", 0.5717, 0.4284, 0.0518], ["S", 0.2393, 0.0959, 0.9918], ["S", 0.2403, 0.0965, 0.1133], ["W", 0.7389, 0.7614, 0.0532], ["S", 0.4052, 0.4299, 0.9909], ["S", 0.4063, 0.4279, 0.1142], ["W", 0.9057, 0.095, 0.053], ["S", 0.5724, 0.7615, 0.9917], ["S", 0.5732, 0.7628, 0.1147], ["W", 0.7401, 0.2623, 0.0518], ["S", 0.406, 0.9274, 0.9907], ["S", 0.4053, 0.9287, 0.114], ["W", 0.9054, 0.5949, 0.0521], ["S", 0.5727, 0.2623, 0.9903], ["S", 0.5729, 0.2617, 0.113], ["W", 0.0717, 0.928, 0.053], ["S", 0.7387, 0.5958, 0.9908], ["S", 0.7376, 0.5927, 0.1134], ["W", 0.0729, 0.4289, 0.0527], ["S", 0.7395, 0.0941, 0.9912], ["S", 0.739, 0.0961, 0.1139], ["O", 0.1756, 0.2436, 0.457], ["Al", 0.8279, 0.5481, 0.6954], ["Al", 0.5656, 0.2969, 0.4079], ["O", 0.8277, 0.1928, 0.752], ["Al", 0.0641, 0.2993, 0.4848], ["Al", 0.6007, 0.8496, 0.5169], ["Al", 0.447, 0.2642, 0.2987], ["Al", 0.3639, 0.3604, 0.5909], ["Al", 0.561, 0.0066, 0.3988], ["Al", 0.4376, 0.8756, 0.7072], ["O", 0.6146, 0.7481, 0.5744], ["O", 0.2267, 0.9252, 0.4366], ["O", 0.1538, 0.936, 0.2195], ["O", 0.3052, 0.6058, 0.3245], ["O", 0.7862, 0.5468, 0.8434], ["O", 0.8645, 0.6034, 0.3203], ["O", 0.7252, 0.2447, 0.8843], ["O", 0.5377, 0.9443, 0.5526], ["Al", 0.0335, 0.0869, 0.5618], ["O", 0.7476, 0.416, 0.4213], ["O", 0.3894, 0.9891, 0.6111], ["O", 0.9795, 0.4583, 0.5941], ["O", 0.4216, 0.4853, 0.744], ["O", 0.3687, 0.0841, 0.3048], ["Al", 0.1071, 0.8072, 0.6693], ["O", 0.8782, 0.3546, 0.34], ["O", 0.0064, 0.6292, 0.7054], ["O", 0.1591, 0.476, 0.4907], ["O", 0.2453, 0.1281, 0.3871], ["O", 0.9798, 0.6274, 0.4976], ["O", 0.8722, 0.7176, 0.2144], ["O", 0.5708, 0.7918, 0.3219], ["O", 0.7294, 0.5781, 0.7411], ["Hf", 0.6728, 0.3455, 0.608], ["Al", 0.1948, 0.5187, 0.3802], ["Al", 0.7929, 0.6769, 0.2734], ["Al", 0.2531, 0.9243, 0.2697], ["O", 0.7369, 0.3595, 0.6862], ["O", 0.95, 0.8301, 0.8012], ["O", 0.7888, 0.5615, 0.6274], ["O", 0.4078, 0.8961, 0.3641], ["O", 0.9226, 0.9817, 0.6136], ["Hf", 0.7825, 0.761, 0.6154], ["O", 0.1349, 0.5754, 0.7939], ["Al", 0.4061, 0.7928, 0.3113], ["Hf", 0.8844, 0.8202, 0.4785], ["O", 0.3561, 0.3478, 0.3254], ["O", 0.0795, 0.9747, 0.8867], ["O", 0.3642, 0.4722, 0.64], ["Hf", 0.7466, 0.1271, 0.8313], ["Hf", 0.3243, 0.384, 0.8146], ["O", 0.7412, 0.0723, 0.3759], ["O", 0.7105, 0.6151, 0.4779], ["Al", 0.594, 0.6229, 0.733], ["O", 0.2121, 0.1892, 0.5853], ["Al", 0.5207, 0.7619, 0.813], ["O", 0.4943, 0.3328, 0.2359], ["O", 0.7205, 0.1867, 0.6037], ["Al", 0.2797, 0.4572, 0.7013], ["O", 0.6029, 0.9475, 0.4558], ["Al", 0.1275, 0.7372, 0.4515], ["O", 0.6109, 0.6397, 0.3876], ["O", 0.4935, 0.119, 0.4117], ["Hf", 0.2549, 0.1109, 0.4669], ["Al", 0.8007, 0.5161, 0.4782], ["O", 0.9903, 0.0597, 0.7298], ["O", 0.9847, 0.249, 0.6563], ["O", 0.7569, 0.4343, 0.5404], ["Al", 0.4722, 0.6726, 0.6215], ["O", 0.6051, 0.9336, 0.838], ["O", 0.3063, 0.6306, 0.5832], ["Hf", 0.4644, 0.5633, 0.3326], ["O", 0.7895, 0.9331, 0.5069], ["O", 0.0952, 0.3253, 0.369], ["Al", 0.5598, 0.006, 0.6205], ["O", 0.4934, 0.8327, 0.6485], ["Al", 0.3023, 0.9937, 0.3706], ["O", 0.6348, 0.2324, 0.7889], ["Al", 0.9863, 0.2215, 0.7224], ["O", 0.8868, 0.7447, 0.5558], ["Al", 0.975, 0.7732, 0.3508], ["O", 0.8294, 0.9062, 0.4141], ["Al", 0.238, 0.2891, 0.3859], ["O", 0.262, 0.7753, 0.506], ["O", 0.1395, 0.625, 0.4066], ["O", 0.4305, 0.45, 0.5344], ["O", 0.1768, 0.9983, 0.6538], ["O", 0.1483, 0.8652, 0.3299], ["O", 0.1551, 0.6465, 0.8977], ["O", 0.5999, 0.3441, 0.3404], ["O", 0.9083, 0.2109, 0.4467], ["O", 0.9896, 0.2185, 0.5475], ["O", 0.1563, 0.3396, 0.7449], ["O", 0.2082, 0.5663, 0.6826], ["O", 0.3842, 0.6059, 0.8422], ["O", 0.3376, 0.0697, 0.5316], ["O", 0.3421, 0.8359, 0.2584], ["Al", 0.9387, 0.6081, 0.5687], ["O", 0.2547, 0.8245, 0.7093], ["Hf", 0.026, 0.0318, 0.81], ["O", 0.4759, 0.3715, 0.85], ["Al", 0.3104, 0.0953, 0.6036], ["O", 0.2207, 0.1772, 0.8086], ["Al", 0.3706, 0.9289, 0.5426], ["Al", 0.6871, 0.2112, 0.7265], ["Al", 0.9046, 0.2418, 0.3763], ["O", 0.1004, 0.7178, 0.6088], ["O", 0.1655, 0.3831, 0.8622], ["O", 0.0607, 0.9995, 0.5072], ["Al", 0.7933, 0.6758, 0.8024], ["O", 0.452, 0.7697, 0.7526], ["Al", 0.7862, 0.0252, 0.4452], ["Al", 0.2066, 0.5651, 0.8518], ["Al", 0.2916, 0.6308, 0.5139], ["Al", 0.7195, 0.8178, 0.3602], ["O", 0.4539, 0.3276, 0.4462], ["O", 0.8509, 0.819, 0.3197], ["Al", 0.1514, 0.5862, 0.6192], ["Al", 0.9159, 0.2722, 0.5998], ["O", 0.4664, 0.2775, 0.6126], ["O", 0.9339, 0.8046, 0.6753], ["O", 0.3398, 0.4841, 0.4041], ["Hf", 0.6458, 0.353, 0.8497], ["Al", 0.7888, 0.439, 0.3498], ["O", 0.5645, 0.0587, 0.693], ["Al", 0.1595, 0.646, 0.7348], ["O", 0.614, 0.6795, 0.6683], ["O", 0.6052, 0.5768, 0.2721], ["O", 0.9233, 0.1193, 0.8405], ["O", 0.4619, 0.6877, 0.4879], ["Hf", 0.4984, 0.5296, 0.4646], ["O", 0.966, 0.7566, 0.4191], ["O", 0.6505, 0.7139, 0.7943], ["Al", 0.0166, 0.9907, 0.6724], ["H", 0.5183, 0.2949, 0.2063], ["H", 0.9715, 0.7893, 0.2123], ["H", 0.1435, 0.0173, 0.2157], ["H", 0.5668, 0.488, 0.2493], ["H", 0.1491, 0.035, 0.9124], ["H", 0.0799, 0.657, 0.8833], ["H", 0.0723, 0.2992, 0.8617], ["H", 0.0531, 0.8786, 0.8947]]}, "definitions": "The barrier for holes is the channel's valence edge less the insulator's, and that for electrons is the insulator's conduction edge less the channel's. By our own rule, the glass's valence edge passes over one filled level for every 20 anions, which in oxides usually puts it 0.2 to 0.7 eV under the highest, and with nitrogen can put it further. Its conduction edge passes over up to as many empty levels that are spread over fewer than ten atoms.", "run_times": ["r²SCAN and HSE06 on the channel in our DFT code, 2 runs (3 to 12 atoms): 22 to 28 s each on 16 vCPUs (AMD EPYC, Intel Xeon).", "melt, quench and vibrations of the glass with PET-MAD, 6 runs (117 atoms): 940 to 1,363 s each on 4 vCPUs (Intel Xeon).", "r²SCAN relaxation of the glass in our DFT code, 6 runs (117 atoms): 84 to 136 s each on 16 vCPUs (AMD EPYC).", "levels of the glass in our DFT code, once with HSE06 and twice with dielectric-dependent PBE0, 6 runs (117 atoms): 218 to 411 s each on 16 vCPUs (AMD EPYC).", "melt and quench of the film with PET-MAD, 16 runs (142 atoms): 1,001 to 2,588 s each on 4 vCPUs (AMD EPYC, Intel Xeon).", "relaxation of the sheet on the film with PET-MAD and D3, 16 runs (178 atoms): 310 to 1,304 s each on 4 vCPUs (AMD EPYC, Intel Xeon).", "r²SCAN+rVV10 relaxation of the stack in our DFT code, 16 runs (178 atoms): 63 to 173 s each on 16 vCPUs (AMD EPYC, Intel Xeon)."]}